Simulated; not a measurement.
{"formula": "CrNi5Rh2", "space_group": "I4/mmm", "property": "magnetic ground state among collinear orders", "method": {"name": "r²SCAN", "program": "dft", "known_error": "On metals of V to Ni other than oxides and halides in our tests, it told rightly whether a magnet has a net moment or is an antiferromagnet in 82 of 96, made strong magnets' net moments 14% too large on average, and gave moments to 13 of 22 that have no magnetic order. Its competing phases and elements may have used any of our builds. Put on one zero, their energies agreed within 0.13 meV per atom in nine of ten, but about one magnetic run in fifty ended in another state."}, "notes": ["The moments are spins alone, and a site's is that within a sphere whose radius is about 0.4 of its atom's shortest bond.", "A label such as Ni1 counts that element's sites, in the structure's order.", "Moments that are too large can reverse the polarisation's sign, as they do in iron.", "r²SCAN puts the magnetic metals Cr, Fe and Co too low in energy beside many of their compounds, so one that has been made can seem unstable, most of all where that element is among its competing phases.", "In our tests r²SCAN made most magnetic metals' net moments too large, a few by over half. A weak moment can be several times too large, and even a large one may not be real."], "caution": "Some of these results are doubtful; see the notes after them.", "values": {"magnetic_order": "ferrimagnetic", "kind_of_order_is_decided_in_this_method": true, "net_moment_μB_per_formula_unit": 0.44, "magnetisation_T": 0.055, "site_moments_μB": {"Cr": -2.78, "Ni1": 0.25, "Ni2": 0.49, "Rh": 0.74}, "spin_polarisation_at_fermi_level_percent": -69, "list_of_orders": [{"order": "parallel spins on Cr with Ni2 and Rh opposed", "energy_meV_per_magnetic_atom": -47}, {"order": "parallel spins", "energy_meV_per_magnetic_atom": 0}, {"order": "spins opposed in none of the Cr–Cr pairs at 3.62 Å and half at 7.63 Å", "energy_meV_per_magnetic_atom": 94}, {"order": "spins opposed in none of the Cr–Cr pairs at 3.62 Å and all at 7.63 Å", "energy_meV_per_magnetic_atom": 158}, {"order": "spins opposed in all of the Cr–Cr pairs at 3.62 Å and half at 7.63 Å", "energy_meV_per_magnetic_atom": 181}]}, "structure": {"cell": {"a": 3.641, "c": 14.166}, "sites": [["Cr", "2a", 0, 0, 0], ["Ni", "2b", 0, 0, 0.5], ["Ni", "8g", 0, 0.5, 0.1212], ["Rh", "4e", 0, 0, 0.2518]], "relaxed_in": "r²SCAN", "starting_structure": "a calculated one from the Alexandria database"}, "ground_state": {"method": "r²SCAN", "program": "dft", "energy_above_hull_meV_per_atom": 106}, "notes_on_the_results": {"notes": ["By their coarse meshes of k-points, the list's energies can be several meV off.", "The polarisation is averaged over about 0.1 eV, and is negative since it favours the minority spin.", "This is the lowest state found from seven collinear starts. The list's distances and energies, per Cr, are from rougher runs with fewer k-points, on the structure relaxed from parallel spins. With the two compared states relaxed and with the full k-points, the best other state of short period whose large spins aren't parallel (spins opposed in half of the pairs at 3.62 Å and half at 7.63 Å) lies 132 meV per Cr higher. An order that turns over less often, as with two layers up and two down, or unevenly, as with one spin in four, lies closer to parallel spins, at +94 meV per Cr in the rougher runs, but isn't counted as the best other state. The list leaves out further states, from +252 up.", "The ground state leaves out spin–orbit coupling, which is strong on Rh, and can change or remove the moments, and with them the order and any gap."]}}